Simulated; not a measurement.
{"title": "Diffusion of Co through Ag, by vacancies", "series": ["Co in elemental metals, on the host's site", "Guests in Ag, on the host's site"], "method": "Plane-wave PAW DFT in our DFT code, in a neutral periodic cell of the ideal crystal, of fixed size, at 0 K, with no zero-point energy or spin–orbit coupling. The learned potential PET-MAD-S 1.6 proposed starting structures, and gives none of the values. r²SCAN relaxed them with quicker settings: a 2×2×2 k-mesh, a smearing of 0.2 eV, coarser grids, larger cores for a host's late metals, and plane waves that fade out around 390 eV. r²SCAN's energies are single points at those structures, on a 6×6×6 mesh (interpolated from a coarser one) with that cutoff at 510 eV and a search for lower electronic and magnetic states, and are extrapolated from a smearing of 0.1 eV to none. PBEsol, RPBE and optB86b-vdW gave single points on the coarse mesh, with spin only where r²SCAN has moments and with those structures stretched to each one's own lattice, and take r²SCAN's correction for the mesh.", "search": "The potential found 3 forms and tried 32 paths between them. r²SCAN then made 4 relaxations, screened the saddles that could matter by single points, and made 2 climbing-image elastic bands, from bent starts. No saddle's vibrations were calculated. The search allows one vacancy, within 5.3 Å of the guest, and at most one host atom on a wrong site, so it leaves out clusters of vacancies. This is diffusion through the perfect lattice, while in a real film grain boundaries are often much faster.", "definitions": "The migration barrier is the highest saddle of the lowest path found on which the guest can travel without end, over the defect's lowest form. The pair has to travel as a whole, so the vacancy must also get round the guest, or leave it and come back. A binding energy is positive where the two attract. The activation energies are the highest saddle over the lone guest on its site, with and without the cost of making the vacancy, and hold at low temperature while few guests are paired. But where a vacancy costs less than the binding energy, most guests on these sites are paired in equilibrium, so the one with equilibrium vacancies counts from the pair, and equals the migration barrier. Clusters aren't allowed for. A guest that prefers another sort of site has to pay that difference too. A removed host atom joins the host. A relaxation volume is by how much the defect would swell a free crystal, and directions are on the conventional cell's three axes.", "known_errors": "Against measurements, the main method's activation energies were 7% off on average (0.23 eV, and at worst 32% too low, for Pt in Pt) for self-diffusion in 9 metals, and 6% off on average (0.22 eV, and at worst 17% too high, for Al in Zr) for 14 solutes in Ni, W, Ti and Zr. Differences between guests in one host were off by 0.28 eV, which is 74% of their mean size, and 10 of the 11 over 0.3 eV had the right sign. That misses our mark for the differences. The barrier wasn't checked apart from the other terms. In tests, a final mesh 1.6 times as dense moved 9 barriers by 0.01 eV on average (0.4% of their size, and 0.03 eV at most), and 21 vacancies' formation energies by 0.03 eV on average (1.4% of their size, and 0.13 eV at most). Cells of twice the size moved 14 barriers by 0.09 eV on average (3.0% of their size, and 0.39 eV at most), and 12 vacancies' formation energies by 0.07 eV on average (2.3% of their size, and 0.29 eV at most). VASP in our DFT code's place moved 7 barriers by 0.01 eV on average (0.3% of their size, and 0.02 eV at most), and 4 vacancies' formation energies by 0.01 eV on average (0.3% of their size, and 0.02 eV at most). The search can miss a lower path or form. Of 53 routes that a test searched again, twice as hard and with other potentials, 4 ended with a saddle or a resting form over 0.1 eV lower, and 2 with one that much higher, by up to 23% of the barrier. Binding energies are less sure in proportion. The denser mesh moved 7 of them by 0.03 eV on average (9% of their size, and 0.06 eV at most), and the larger cells moved 10 by 0.04 eV (10%, and 0.14 eV at most).", "host": {"name": "Ag", "structure": "face-centred cubic", "space_group": "Fm-3m (225)", "r²SCAN lattice constants, Å": [4.105, 4.105, 4.105], "r²SCAN bulk modulus, GPa": 104, "supercell": "108 sites, at least 12.31 Å from their images"}, "values": {"migration barrier, eV": {"r²SCAN": 0.67, "PBEsol": 0.87, "RPBE": 0.65, "optB86b-vdW": 0.77}, "vacancy's formation energy, eV": {"r²SCAN": 0.84, "PBEsol": 0.99, "RPBE": 0.64, "optB86b-vdW": 0.95}, "activation energy with equilibrium vacancies, eV": {"r²SCAN": 1.52, "PBEsol": 1.84, "RPBE": 1.28, "optB86b-vdW": 1.69}, "binding energy of the lowest pair, eV": {"r²SCAN": 0.0, "PBEsol": 0.02, "RPBE": 0.01, "optB86b-vdW": 0.02}, "activation energy at a fixed concentration of vacancies, eV": {"r²SCAN": 0.67, "PBEsol": 0.84, "RPBE": 0.64, "optB86b-vdW": 0.75}, "r²SCAN binding energy of a pair 5.03 Å apart, partly with the quicker settings, eV": -0.01, "the path's highest hop that moves the guest": {"in which": "the guest moves 2.96 Å", "its top over the lowest pair, eV": {"r²SCAN": 0.67, "PBEsol": 0.87, "RPBE": 0.65, "optB86b-vdW": 0.77}}, "directions": "That barrier is for travel in all three dimensions.", "agreement": "r²SCAN, PBEsol, RPBE and optB86b-vdW put the migration barrier from 0.65 to 0.87 eV, a spread of 33% of r²SCAN's value."}, "rates": {"about": "Each is log₁₀ of a rate in s⁻¹, as ν exp(−E/kT) with that functional's energy. ν is 2.4 THz, the frequency in a sine-shaped well of the limiting hop's r²SCAN height, length and mass. That leaves out the entropy and the number of equivalent hops, which can add two or more decades, and an error of 0.1 eV is 0.75 decades at 400 °C.", "one pair's passages over the highest saddle": {"100 °C": {"r²SCAN": 3.3, "PBEsol": 0.7, "RPBE": 3.6, "optB86b-vdW": 2.0}, "400 °C": {"r²SCAN": 7.3, "PBEsol": 5.9, "RPBE": 7.5, "optB86b-vdW": 6.6}, "800 °C": {"r²SCAN": 9.2, "PBEsol": 8.3, "RPBE": 9.3, "optB86b-vdW": 8.8}}, "one guest atom's, with equilibrium vacancies": {"100 °C": {"r²SCAN": -8.1, "PBEsol": -12.4, "RPBE": -4.9, "optB86b-vdW": -10.5}, "400 °C": {"r²SCAN": 1.0, "PBEsol": -1.4, "RPBE": 2.8, "optB86b-vdW": -0.3}, "800 °C": {"r²SCAN": 5.3, "PBEsol": 3.7, "RPBE": 6.4, "optB86b-vdW": 4.4}}}, "the lowest form, in r²SCAN": {"form": "The guest is on a site of Ag, 0.01 Å from its centre. Empty site: Ag (4.1 Å from the guest).", "guest's nearest atoms' distances, Å": {"Ag": [2.85, 2.85, 2.85, 2.85, 2.85, 2.85, 2.85, 2.85, 2.87, 2.87, 2.87, 2.87]}, "guest's Bader charge, e": 0.31, "guest's Bader volume, Å³": 13.7, "guest's moment, μB": 2.01, "relaxation volume, Å³": -10.0, "atoms around the guest (x y z from it, Å)": "Ag 2.02 0.00 -2.02; Ag 2.00 -2.04 0.00; Ag 0.00 -2.04 -2.00; Ag 2.02 0.00 2.02; Ag 0.00 -2.04 2.00; Ag -2.00 -2.04 0.00; Ag -2.02 0.00 -2.02; Ag -2.02 0.00 2.02; Ag 2.02 2.03 0.00; Ag 0.00 2.03 2.02; Ag 0.00 2.03 -2.02; Ag -2.02 2.03 0.00"}, "the highest saddle, in r²SCAN": {"on a hop in which": "the guest moves 2.96 Å", "guest's nearest atoms' distances, Å": {"Ag": [2.6, 2.6, 2.6, 2.6, 3.07, 3.07, 3.1, 3.1]}, "guest's Bader charge, e": 0.34, "guest's Bader volume, Å³": 16.7, "guest's moment, μB": 2.06, "relaxation volume, Å³": -6.7, "atoms around the guest (x y z from it, Å)": "Ag 1.02 -1.02 -2.16; Ag 1.02 -1.02 2.16; Ag -1.03 1.03 -2.15; Ag -1.03 1.03 2.15; Ag 2.93 -0.92 0.00; Ag 0.92 -2.93 0.00; Ag -0.94 2.95 0.00; Ag -2.95 0.94 0.00"}, "path": {"about": "Energies here are r²SCAN's with the quicker settings, over form A, which is the lowest with the final ones. These hops can be repeated without end, and each round advances the guest by 1.45 Å along [1 0 -1] on average.", "forms": {"A": {"energy, eV": 0.0, "form": "The guest is on a site of Ag, 0.01 Å from its centre. Empty site: Ag (4.1 Å from the guest)."}, "B": {"energy, eV": 0.05, "form": "The guest is on a site of Ag, 0.03 Å from its centre. Empty site: Ag (2.9 Å from the guest)."}}, "hops": [{"from": "B", "to": "B", "in which": "the guest moves 2.96 Å", "top, eV": 0.65}, {"from": "B", "to": "B", "in which": "an atom of Ag moves 2.72 Å", "top, eV": 0.51}]}, "run_times": ["r²SCAN relaxation of the perfect supercell, in our DFT code (108 atoms): 87 s on 16 vCPUs (AMD EPYC).", "r²SCAN single points at the full cutoff, on the fine mesh with a search for lower electronic states, and on the coarse mesh, in our DFT code, 7 runs (107 to 108 atoms): 41 to 66 s each on one H100.", "single points in PBEsol, RPBE, optB86b-vdW, in our DFT code, 4 runs (107 to 108 atoms): 11 to 181 s each on one H100.", "relaxations of a reference crystal or molecule in each functional, in our DFT code, 4 runs (1 to 2 atoms): 8 to 29 s each on 8 vCPUs (AMD EPYC).", "a search for forms and paths with the learned potential PET-MAD-S 1.6, which only proposes structures (107 atoms): 413 s on 8 vCPUs (Intel Xeon).", "a stretch of the search for the lowest path, which is many r²SCAN relaxations and elastic bands, in our DFT code (107 atoms): 267 s on one H100.", "a search for single sites' forms with the learned potential PET-MAD-S 1.6, which only proposes structures, 2 runs (107 to 108 atoms): 110 to 145 s each on 4 vCPUs (Intel Xeon).", "r²SCAN relaxations of one site, in our DFT code, 2 runs (107 to 108 atoms): 76 to 729 s each on 8 vCPUs (AMD EPYC, AMD EPYC 9755)."]}